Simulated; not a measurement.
{"material": "Tl(0001) on La-ended La₂SiO₅(010) (X1 oxyorthosilicate structure)", "family": "metal films on oxides and halides", "design": {"metal": "Tl(0001)", "substrate": "La2SiO5(010):La"}, "interface": "Tl(0001) on La-ended La₂SiO₅(010) (X1 oxyorthosilicate structure)", "metal_structure": "hcp", "model": "A clean film on a clean face, at 0 K. It is strained to a common cell with at least six of its atoms to a layer, and never to a smaller one or a multiple of that, even where the two lattices match, so it usually meets the face at many different sites. The work of adhesion is the work to part them, or twice the metal's surface energy if that is less. The contact angle follows from it by the Young–Dupré equation.", "method": "r²SCAN+rVV10 with PAW at 450 eV, in the DFT code. The learned potential PET-MAD searched for the face's reconstruction and the film's placing, and DFT relaxed the lowest that it found, with the ceramic's lower half held and the film's outer layers rigid. There is no dipole correction. Each material's crystal and surface energy, and an insulator's band edges, were calculated once beforehand, and aren't among this design's timed runs.", "check_against_measurements": {"summary": "The work of adhesion was compared with published wetting, mostly read at second hand (Harding 1970, Ogino 1973, Li 1992, Gladkikh 2015, and others). Nearly all is of liquid drops, whose works were divided by 0.78, the median ratio of the liquids' measured tensions to the calculated surface energies. On 46 pairs, changes were 0.73 J/m² off, against 0.84 for predicting none, but changes of substrate alone were no better than predicting none, and Fe, Co and Ni on silica came out about 1 J/m² too low. So the least change is supported only for a change of metal. A single contact angle, fitted to all pairs, does better, at 0.60. Pairs that reacted in the laboratory were left out, though some are allowed here, such as Ti on MgO. The angle was not scored, and the height and the barrier are unchecked. Three pairs that were found later, on Y₂O₃ and BaTiO₃, were missed by 0.4 to 0.6 J/m², and leave those figures nearly as they are. Only 16 of the listed crystals were compared, so the rest are unchecked, as are films of Sb, Bi and compounds.", "properties": {"work of adhesion": {"bar": "missed, with an error in a change of 0.73 J/m² where at most 0.45 was allowed, and 73% of signs right where 80% were needed", "least_change_taken_as_resolved": "0.8 J/m²"}}, "failed": {"a work of adhesion's change between two substrates": "an error in a change of 0.68 J/m², against a bar of 0.45 and 0.60 for predicting no change"}}, "warnings": ["This face's ending names its highest atoms, or an ionic crystal's highest cation, which needn't make up its whole outer plane."], "work_of_adhesion_J_per_m2": 0.55, "work_to_part_J_per_m2": 0.55, "work_to_part_before_sides_relax_J_per_m2": 0.69, "work_to_part_by_PET_MAD_J_per_m2": 0.34, "given_back_as_sides_relax_J_per_m2": {"film": 0.1, "ceramic": 0.04}, "contact_angle_degrees": 80, "metal_surface_energy_J_per_m2": 0.47, "ceramic_surface_energy_mean_of_both_faces_J_per_m2": 1.41, "first_layer_above_highest_ceramic_atom_angstrom": 2.67, "first_layer_to_nearest_ceramic_atom": {"Tl–La": {"least_angstrom": 3.4, "mean_angstrom": 3.73, "film_atoms": 12, "film_atoms_near_the_least": 8, "near_means_within_angstrom": 0.35}, "Tl–O": {"least_angstrom": 2.43, "mean_angstrom": 3.34, "film_atoms": 12, "film_atoms_near_the_least": 4, "near_means_within_angstrom": 0.35}, "Tl–Si": {"least_angstrom": 4.85, "mean_angstrom": 5.78, "film_atoms": 12, "film_atoms_near_the_least": 3, "near_means_within_angstrom": 0.35}}, "in_the_top_angstrom_of_a_cell_of_the_bare_face": "2 La and 4 O", "area_angstrom2": 123.8, "film_principal_strains": [0.026, -0.0459], "angle_as_laid_between_film_shortest_in_plane_bond_and_face_shortest_repeat_degrees": 0.0, "k_mesh": [4, 2, 1], "electron_barrier_with_HSE06_edges_eV": 2.27, "ceramic_HSE06_gap_on_its_mesh_eV": 6.28, "barrier_range_over_the_middle_atoms_eV": 0.69, "barrier_definition": "The bulk's HSE06 conduction edge, lined up on the electrostatic potential at the slab's middle atoms, less the slab's r²SCAN+rVV10 Fermi level. The range is the span of those atoms' line-ups. That span is between single sites of a thin, relaxed slab, and isn't the mean's error. In 173 test designs the innermost atoms alone moved the mean by at most about 0.25 eV.", "bulk_HSE06_and_r2SCAN_edges_seconds_on_16_CPUs": 377, "crystals": ["La₂SiO₅ is indexed in P21/c, with a = 9.288 Å, b = 7.463 Å, c = 7.031 Å, β = 108.5°, as DFT relaxed it. It started from the Materials Project's entry mp-5152, which PET-MAD relaxed first."], "structure_relaxed_by_PET_MAD": {"cell_angstrom": [[7.031, 0.0, 0.0], [-1.126, 17.612, 0.0], [0.0, 0.0, 36.646]], "elements": ["La", "La", "O", "O", "O", "O", "La", "La", "O", "O", "O", "O", "La", "La", "O", "O", "O", "O", "La", "La", "Si", "Si", "O", "O", "O", "O", "O", "O", "O", "O", "Si", "Si", "La", "La", "O", "O", "O", "O", "La", "La", "O", "O", "O", "O", "La", "La", "O", "O", "O", "O", "La", "La", "Si", "Si", "O", "O", "O", "O", "O", "O", "O", "O", "Si", "Si", "La", "La", "O", "O", "O", "O", "La", "La", "O", "O", "O", "O", "La", "La", "O", "O", "O", "O", "La", "La", "Si", "Si", "O", "O", "O", "O", "O", "O", "O", "O", "Si", "Si", "La", "La", "O", "O", "O", "O", "La", "La", "O", "O", "O", "O", "La", "La", "O", "O", "O", "O", "La", "La", "Si", "Si", "O", "O", "O", "O", "O", "O", "O", "O", "Si", "Si", "Tl", "Tl", "Tl", "Tl", "Tl", "Tl", "Tl", "Tl", "Tl", "Tl", "Tl", "Tl", "Tl", "Tl", "Tl", "Tl", "Tl", "Tl", "Tl", "Tl", "Tl", "Tl", "Tl", "Tl", "Tl", "Tl", "Tl", "Tl", "Tl", "Tl", "Tl", "Tl", "Tl", "Tl", "Tl", "Tl", "Tl", "Tl", "Tl", "Tl", "Tl", "Tl", "Tl", "Tl", "Tl", "Tl", "Tl", "Tl"], "positions_angstrom": [[6.167, 13.534, 19.856], [3.165, 4.695, 19.858], [1.422, 14.333, 19.775], [5.445, 5.488, 19.72], [4.17, 12.338, 19.874], [1.173, 3.434, 19.764], [1.254, 16.536, 19.542], [5.341, 7.682, 19.538], [0.055, 9.317, 18.774], [4.116, 0.514, 18.763], [3.082, 7.181, 19.809], [-1.0, 16.02, 19.782], [4.832, 16.464, 17.85], [1.886, 7.659, 17.887], [0.374, 12.024, 18.208], [4.414, 3.216, 18.197], [5.064, 14.141, 17.876], [2.102, 5.334, 17.884], [2.796, 13.07, 18.27], [-0.209, 4.263, 18.216], [0.326, 10.475, 17.683], [4.386, 1.67, 17.671], [2.625, 15.595, 17.531], [-0.32, 6.797, 17.519], [0.259, 16.598, 17.259], [4.336, 7.783, 17.26], [1.742, 10.076, 16.931], [5.809, 1.283, 16.928], [6.228, 10.507, 16.465], [3.265, 1.699, 16.449], [1.447, 15.798, 16.407], [5.525, 6.992, 16.404], [6.001, 12.968, 16.096], [3.042, 4.171, 16.099], [3.742, 12.142, 16.083], [0.789, 3.338, 16.061], [1.064, 14.281, 15.963], [5.151, 5.469, 15.969], [3.956, 9.779, 15.755], [1.003, 0.982, 15.758], [5.177, 16.785, 15.142], [2.224, 7.978, 15.14], [1.782, 16.726, 15.134], [5.848, 7.919, 15.127], [0.422, 9.771, 14.351], [4.498, 0.969, 14.344], [4.808, 14.251, 14.281], [1.854, 5.446, 14.278], [0.263, 12.137, 14.203], [4.338, 3.335, 14.202], [2.488, 13.114, 14.279], [6.565, 4.309, 14.268], [4.992, 15.819, 13.855], [2.039, 7.014, 13.853], [2.632, 10.601, 13.778], [6.709, 1.795, 13.774], [5.098, 9.988, 13.528], [2.144, 1.18, 13.528], [3.75, 16.387, 12.957], [0.796, 7.581, 12.957], [-0.797, 15.793, 12.786], [3.282, 6.987, 12.785], [3.848, 10.58, 12.667], [0.895, 1.774, 12.667], [-0.699, 13.325, 12.341], [3.38, 4.519, 12.341], [1.567, 14.212, 12.32], [5.646, 5.406, 12.32], [4.031, 12.16, 12.268], [1.079, 3.354, 12.268], [1.403, 16.638, 12.122], [5.482, 7.832, 12.122], [-0.038, 9.695, 11.376], [4.041, 0.889, 11.376], [3.566, 9.663, 11.379], [0.614, 0.857, 11.379], [4.924, 16.457, 10.564], [1.971, 7.651, 10.564], [0.673, 12.131, 10.448], [4.752, 3.325, 10.448], [5.1, 14.088, 10.501], [2.148, 5.282, 10.501], [2.81, 13.415, 10.467], [-0.143, 4.609, 10.467], [0.323, 10.572, 10.079], [4.402, 1.766, 10.079], [2.702, 15.889, 9.864], [-0.251, 7.083, 9.864], [0.261, 16.396, 10.015], [4.339, 7.59, 10.015], [1.501, 9.789, 9.232], [5.58, 0.983, 9.232], [6.16, 10.721, 8.947], [3.207, 1.915, 8.947], [1.354, 15.91, 8.93], [5.432, 7.104, 8.93], [6.147, 13.187, 8.369], [3.194, 4.381, 8.369], [3.709, 12.384, 8.479], [0.756, 3.578, 8.479], [1.309, 14.39, 8.367], [5.388, 5.584, 8.367], [3.894, 10.088, 8.968], [0.941, 1.282, 8.968], [5.524, 15.648, 8.183], [2.572, 6.842, 8.183], [1.241, 17.03, 7.728], [5.32, 8.224, 7.728], [0.509, 9.664, 6.802], [4.588, 0.858, 6.802], [5.055, 13.892, 6.354], [2.102, 5.086, 6.354], [0.898, 11.998, 6.811], [4.977, 3.192, 6.811], [2.644, 13.29, 6.644], [6.723, 4.484, 6.644], [5.242, 15.512, 6.583], [2.289, 6.706, 6.583], [3.21, 9.609, 6.786], [0.258, 0.803, 6.786], [5.569, 9.374, 5.5], [2.617, 0.568, 5.5], [3.898, 16.265, 6.141], [0.946, 7.459, 6.141], [-0.388, 16.039, 5.8], [3.69, 7.233, 5.8], [4.414, 8.622, 6.276], [0.335, 17.428, 6.276], [0.9, 11.24, 22.706], [4.267, 11.196, 22.071], [2.568, 14.173, 22.314], [1.114, 17.127, 23.011], [6.146, 14.039, 23.267], [4.845, 16.869, 22.029], [2.91, 19.874, 22.774], [0.542, 22.845, 23.147], [6.411, 20.08, 21.842], [4.241, 22.924, 22.771], [2.926, 8.076, 22.336], [6.564, 8.333, 22.864], [1.615, 9.252, 25.51], [5.005, 9.217, 25.543], [3.168, 12.181, 25.397], [1.167, 15.041, 25.639], [6.626, 12.029, 25.7], [4.542, 15.178, 25.656], [2.841, 18.033, 25.595], [0.916, 20.827, 25.589], [6.227, 18.012, 25.461], [4.508, 20.97, 25.552], [2.463, 23.887, 25.616], [5.944, 23.982, 25.682], [1.288, 11.292, 28.388], [4.803, 11.292, 28.388], [2.858, 14.227, 28.388], [0.912, 17.162, 28.388], [6.373, 14.227, 28.388], [4.428, 17.162, 28.388], [2.482, 20.098, 28.388], [0.537, 23.033, 28.388], [5.998, 20.098, 28.388], [4.053, 23.033, 28.388], [3.233, 8.356, 28.388], [6.749, 8.356, 28.388], [1.413, 9.335, 31.146], [4.928, 9.335, 31.146], [2.983, 12.27, 31.146], [1.037, 15.206, 31.146], [6.498, 12.27, 31.146], [4.553, 15.206, 31.146], [2.608, 18.141, 31.146], [0.662, 21.076, 31.146], [6.123, 18.141, 31.146], [4.178, 21.076, 31.146], [2.232, 24.012, 31.146], [5.748, 24.012, 31.146]]}, "structure_relaxed_by_DFT": {"cell_angstrom": [[7.031, 0.0, 0.0], [-1.126, 17.612, 0.0], [0.0, 0.0, 36.646]], "elements": ["La", "La", "O", "O", "O", "O", "La", "La", "O", "O", "O", "O", "La", "La", "O", "O", "O", "O", "La", "La", "Si", "Si", "O", "O", "O", "O", "O", "O", "O", "O", "Si", "Si", "La", "La", "O", "O", "O", "O", "La", "La", "O", "O", "O", "O", "La", "La", "O", "O", "O", "O", "La", "La", "Si", "Si", "O", "O", "O", "O", "O", "O", "O", "O", "Si", "Si", "La", "La", "O", "O", "O", "O", "La", "La", "O", "O", "O", "O", "La", "La", "O", "O", "O", "O", "La", "La", "Si", "Si", "O", "O", "O", "O", "O", "O", "O", "O", "Si", "Si", "La", "La", "O", "O", "O", "O", "La", "La", "O", "O", "O", "O", "La", "La", "O", "O", "O", "O", "La", "La", "Si", "Si", "O", "O", "O", "O", "O", "O", "O", "O", "Si", "Si", "Tl", "Tl", "Tl", "Tl", "Tl", "Tl", "Tl", "Tl", "Tl", "Tl", "Tl", "Tl", "Tl", "Tl", "Tl", "Tl", "Tl", "Tl", "Tl", "Tl", "Tl", "Tl", "Tl", "Tl", "Tl", "Tl", "Tl", "Tl", "Tl", "Tl", "Tl", "Tl", "Tl", "Tl", "Tl", "Tl", "Tl", "Tl", "Tl", "Tl", "Tl", "Tl", "Tl", "Tl", "Tl", "Tl", "Tl", "Tl"], "positions_angstrom": [[6.177, 13.567, 19.798], [3.184, 4.716, 19.826], [1.431, 14.365, 19.738], [5.47, 5.513, 19.7], [4.178, 12.374, 19.807], [1.192, 3.476, 19.73], [1.258, 16.56, 19.519], [5.353, 7.702, 19.527], [0.077, 9.33, 18.767], [4.158, 0.522, 18.757], [3.095, 7.195, 19.768], [-0.998, 16.039, 19.742], [4.826, 16.476, 17.814], [1.884, 7.666, 17.856], [0.385, 12.034, 18.178], [4.438, 3.225, 18.178], [5.064, 14.161, 17.833], [2.105, 5.348, 17.854], [2.79, 13.1, 18.226], [-0.195, 4.286, 18.19], [0.334, 10.478, 17.664], [4.404, 1.675, 17.655], [2.628, 15.607, 17.479], [-0.317, 6.807, 17.481], [0.26, 16.618, 17.218], [4.338, 7.805, 17.226], [1.736, 10.072, 16.888], [5.81, 1.284, 16.879], [6.223, 10.5, 16.458], [3.264, 1.693, 16.449], [1.442, 15.807, 16.366], [5.524, 7.001, 16.372], [6.004, 12.96, 16.089], [3.048, 4.164, 16.098], [3.74, 12.138, 16.063], [0.792, 3.334, 16.044], [1.061, 14.278, 15.946], [5.151, 5.468, 15.955], [3.956, 9.777, 15.738], [1.004, 0.978, 15.733], [5.154, 16.782, 15.13], [2.205, 7.975, 15.132], [1.764, 16.721, 15.075], [5.836, 7.915, 15.079], [0.429, 9.765, 14.357], [4.505, 0.966, 14.348], [4.801, 14.24, 14.267], [1.851, 5.435, 14.266], [0.26, 12.138, 14.183], [4.337, 3.337, 14.185], [2.49, 13.109, 14.271], [6.569, 4.306, 14.264], [4.985, 15.812, 13.842], [2.035, 7.006, 13.844], [2.63, 10.602, 13.771], [6.706, 1.796, 13.768], [5.099, 9.981, 13.52], [2.146, 1.175, 13.518], [3.751, 16.378, 12.929], [0.798, 7.572, 12.933], [-0.794, 15.79, 12.779], [3.284, 6.984, 12.777], [3.848, 10.58, 12.667], [0.895, 1.774, 12.667], [-0.699, 13.325, 12.341], [3.38, 4.519, 12.341], [1.567, 14.212, 12.32], [5.646, 5.406, 12.32], [4.031, 12.16, 12.268], [1.079, 3.354, 12.268], [1.403, 16.638, 12.122], [5.482, 7.832, 12.122], [-0.038, 9.695, 11.376], [4.041, 0.889, 11.376], [3.566, 9.663, 11.379], [0.614, 0.857, 11.379], [4.924, 16.457, 10.564], [1.971, 7.651, 10.564], [0.673, 12.131, 10.448], [4.752, 3.325, 10.448], [5.1, 14.088, 10.501], [2.148, 5.282, 10.501], [2.81, 13.415, 10.467], [-0.143, 4.609, 10.467], [0.323, 10.572, 10.079], [4.402, 1.766, 10.079], [2.702, 15.889, 9.864], [-0.251, 7.083, 9.864], [0.261, 16.396, 10.015], [4.339, 7.59, 10.015], [1.501, 9.789, 9.232], [5.58, 0.983, 9.232], [6.16, 10.721, 8.947], [3.207, 1.915, 8.947], [1.354, 15.91, 8.93], [5.432, 7.104, 8.93], [6.147, 13.187, 8.369], [3.194, 4.381, 8.369], [3.709, 12.384, 8.479], [0.756, 3.578, 8.479], [1.309, 14.39, 8.367], [5.388, 5.584, 8.367], [3.894, 10.088, 8.968], [0.941, 1.282, 8.968], [5.524, 15.648, 8.183], [2.572, 6.842, 8.183], [1.241, 17.03, 7.728], [5.32, 8.224, 7.728], [0.509, 9.664, 6.802], [4.588, 0.858, 6.802], [5.055, 13.892, 6.354], [2.102, 5.086, 6.354], [0.898, 11.998, 6.811], [4.977, 3.192, 6.811], [2.644, 13.29, 6.644], [6.723, 4.484, 6.644], [5.242, 15.512, 6.583], [2.289, 6.706, 6.583], [3.21, 9.609, 6.786], [0.258, 0.803, 6.786], [5.569, 9.374, 5.5], [2.617, 0.568, 5.5], [3.898, 16.265, 6.141], [0.946, 7.459, 6.141], [-0.388, 16.039, 5.8], [3.69, 7.233, 5.8], [4.414, 8.622, 6.276], [0.335, 17.428, 6.276], [0.973, 11.298, 22.398], [4.369, 11.232, 21.994], [2.644, 14.27, 22.325], [1.03, 17.188, 22.92], [6.205, 14.149, 23.146], [4.818, 16.979, 21.988], [2.746, 19.95, 22.594], [0.45, 22.99, 22.945], [6.314, 20.147, 21.833], [4.155, 23.033, 22.697], [2.973, 8.204, 22.268], [6.606, 8.435, 22.788], [1.617, 9.232, 25.268], [4.966, 9.186, 25.35], [3.192, 12.113, 25.104], [1.18, 15.04, 25.445], [6.662, 11.967, 25.39], [4.506, 15.11, 25.466], [2.847, 18.019, 25.351], [0.875, 20.81, 25.312], [6.192, 17.985, 25.301], [4.49, 20.905, 25.269], [2.41, 23.844, 25.423], [5.89, 23.936, 25.477], [1.279, 11.257, 28.036], [4.794, 11.257, 28.036], [2.849, 14.192, 28.036], [0.903, 17.128, 28.036], [6.364, 14.192, 28.036], [4.419, 17.128, 28.036], [2.473, 20.063, 28.036], [0.528, 22.998, 28.036], [5.989, 20.063, 28.036], [4.044, 22.998, 28.036], [3.224, 8.322, 28.036], [6.74, 8.322, 28.036], [1.404, 9.3, 30.795], [4.919, 9.3, 30.795], [2.974, 12.236, 30.795], [1.028, 15.171, 30.795], [6.49, 12.236, 30.795], [4.544, 15.171, 30.795], [2.598, 18.106, 30.795], [0.653, 21.042, 30.795], [6.114, 18.106, 30.795], [4.169, 21.042, 30.795], [2.223, 23.977, 30.795], [5.739, 23.977, 30.795]]}, "run_times": ["search of a film's placings with PET-MAD (176 atoms): 137 s on 16 vCPUs (AMD EPYC).", "r²SCAN+rVV10 relaxation of a slab, 5 runs (48 to 176 atoms): 121 to 823 s each on 16 vCPUs (AMD EPYC, Intel Xeon).", "r²SCAN+rVV10 levels of a slab (176 atoms): 230 s on 16 vCPUs (Intel Xeon)."]}